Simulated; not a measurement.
{"molecule": "Ta(NtBu)Cl3", "what": "How (tert-butylimido)trichlorotantalum ionises, takes up an electron and breaks into ions, in the gas", "formula": "C4H9Cl3NTa", "ligands": {"NtBu": "tert-butylimido"}, "about": "Each species is calculated as one molecule in vacuum, in its lowest form found. Molecules are chosen to fill series, and some have never been made.", "series": ["The ions of M(NtBu)Cl3, in the gas", "The ions of TaCl3X (X doubly bound), in the gas", "The ions of Ta(NtBu)X3, in the gas", "The ions of Ta(NtBu)Clₙ, in the gas", "Ions by the loss of NtBu from M(NtBu)Cl3, in the gas", "Ions by the loss of X from TaCl3X (X doubly bound), in the gas", "Ions by the loss of NtBu from Ta(NtBu)X3, in the gas", "Ions by the loss of NtBu from Ta(NtBu)Clₙ, in the gas", "Ions by the loss of Cl from M(NtBu)Cl3, in the gas", "Ions by the loss of Cl from TaCl3X (X doubly bound), in the gas", "Ions by the loss of X from Ta(NtBu)X3, in the gas", "Ions by the loss of Cl from Ta(NtBu)Clₙ, in the gas"], "method": {"program": "PySCF 2.15.1, with density fitting. Our own code converges most of its orbitals, by direct minimisation, moves the atoms, and does some of its sums in a faster order.", "structures": "Relaxed in ωB97X-D3(BJ) and def2-TZVP (def2-SVP on C and H past 12 atoms), with core potentials beyond Kr, and with diffuse s and p functions for an anion. Differences of its forces gave the harmonic vibrations. Hirshfeld's charges and spins rest on spherical, spin-restricted Hartree–Fock atoms in their ground configurations, with fractional fillings.", "search": "A neutral's shapes, conformers and spins were searched with the learned potential OrbMol-v2, and then with DFT. Each ion was relaxed in its likely spins, first in def2-SVP, from the neutral's structure, from forms that the potential proposed and, with up to 8 atoms, from stretched and bent ones. It's the lowest form that any start reached, even if its bonds changed. Other isomers weren't searched for, and may lie lower.", "energies": "Differences of single points on those structures, with all electrons and scalar relativity (X2C), in x2c-TZVPPall with diffuse s, p and d functions (on H, x2c-TZVPall with a diffuse s). Each electronic state is the lowest found in ωB97X-D3(BJ), and the other methods start from it. Open shells are unrestricted, and so is a singlet where that was found to lower it. The main method is ωB97M-V, whose VV10 term is added after convergence, and B2GP-PLYP is a double hybrid. Each species has the spin that is lowest in ωB97M-V, unless all three other functionals put another lower. PBE0, and r²SCAN more so, tend to spread a hole or an extra electron too widely, which makes such ions too stable. An anion counts only if it holds its electron, in ωB97M-V and at its own structure, since the energy of one that doesn't depends on the basis.", "shared_terms": "Every method's value includes the same spin–orbit shift, from two-component X2C with Boettger's screening, in a split-valence basis, with 30% exact and 70% non-collinear Slater exchange, whose spin part is scaled where a transition metal's spin would otherwise change. In tests that scaling itself lowered a state by up to 0.14 eV (2% of an ionisation energy), and which states had it isn't recorded. The shift can also miss much of a degenerate level's lowering, which matters most in small radicals of heavy metals. Adiabatic values and thresholds are for 0 K, with the same unscaled zero-point energies. Vertical ones have none. An affinity is positive where the anion lies below the neutral.", "neutrals_whose_search_was_refined_in_PBE0-D3(BJ)_in_dft": ["Ta(NtBu)Cl3", "TaCl3", "Ta(NtBu)Cl2"]}, "checks_against_measurements": ["On 24 measured vertical ionisation energies of transition metals' compounds (d⁰ and d¹⁰ halides and oxides, metallocenes and two carbonyls), ωB97M-V is off by a mean of 0.22 eV (2.3%), which passes the limit of 5% that was set beforehand, as do its trends. It had no case like this one, so this counts as unchecked.", "On 23 measured adiabatic ionisation energies of transition metals' compounds (small oxides, carbonyls, Cp compounds and three monofluorides), ωB97M-V is off by a mean of 0.22 eV (2.9%), which passes the limit of 5% that was set beforehand, as do its trends. It had no case like this one, so this counts as unchecked.", "On 36 measured adiabatic electron affinities of transition metals' compounds (mostly oxides and carbonyls, with only two halides), ωB97M-V is off by a mean of 0.20 eV (9.8%), which passes the limit of 12% that was set beforehand, as do its trends. It had no case like this one, so this counts as unchecked.", "On 14 measured vertical detachment energies (two thirds of them of metal halides' closed-shell anions), ωB97M-V is off by a mean of 0.13 eV (2.7%), but that is too few to judge. It gave no value for 1 more. Its mean signed error is -2.0%, and its largest is 0.22 eV. Its differences between related molecules are 17% off, and 5 of the 5 that are clearly not zero have the right sign. The other methods' mean errors are PBE0-D3(BJ) 11.1% on 14, r²SCAN-D4 15.0% on 14, B2GP-PLYP-D3(BJ) 5.4% on 14, CCSD(T) 1.2% on 14.", "On 16 measured thresholds of dissociative ionisation (of halomethanes, three hydrides and three carbonyls), ωB97M-V is off by a mean of 0.25 eV (2.1%), which passes the limit of 3% that was set beforehand, as do its trends. It had no case like this one, so this counts as unchecked.", "Vertical affinities and the other thresholds have no check of their own."], "check_of_the_search": "120 of these molecules, of up to 25 atoms, were drawn at random and calculated again from other starts, with twice the search. Of 63 main-group ones, 59 kept their ionisation energies and adiabatic affinity within 0.05 eV (about 0.5% of an ionisation energy), and in 1 a value changed by over 0.2 eV or only one search found the ion. Of 57 with a transition metal, 54 kept their ionisation energies and adiabatic affinity within 0.05 eV (about 0.5% of an ionisation energy), and in none a value changed by over 0.2 eV or only one search found the ion.", "check_in_a_second_code": "Psi4 1.11 repeated ωB97M-V's single points for 56 small molecules drawn at random, from its own first guess and with no search for the electronic state. Of 99 adiabatic ionisation energies and affinities, 88 agree within 0.02 eV (about 0.2% of an ionisation energy, or 1% of an affinity), and 9 differ by over 0.1 eV. In 8 of those Psi4's total energies are the higher, as they would be if it stopped in a higher state. The median difference is 0.3 meV. ", "doubts": ["Some of these results are doubtful; see the notes after them."], "ionisation": {"vertical_ionisation_energy": {"eV": {"ωB97M-V": 9.61, "PBE0-D3(BJ)": 9.39, "r²SCAN-D4": 9.22, "B2GP-PLYP-D3(BJ)": 9.81}, "agreement": "They agree on its sign, and span 0.59 eV (6% of ωB97M-V's).", "of_which_eV": {"spin–orbit": -0.04}}, "adiabatic_ionisation_energy": {"eV": {"ωB97M-V": 9.11, "PBE0-D3(BJ)": 8.91, "r²SCAN-D4": 8.77, "B2GP-PLYP-D3(BJ)": 9.27}, "agreement": "They agree on its sign, and span 0.50 eV (5% of ωB97M-V's).", "of_which_eV": {"zero-point": -0.04, "spin–orbit": -0.01}}, "the_ion's_relaxation_from_the_neutral's_structure_in_ωB97M-V_eV": -0.5, "the_orbital_that_is_emptied_in_ωB97M-V": {"percent_on": {"N 2p": 50, "Ta 5d": 16, "Cl 3p": 15, "C 2p": 13}, "rms_radius_Å": 1.9, "without_that_electron_it_is_a": "doublet"}}, "attachment": {"vertical_electron_affinity": {"eV": {"ωB97M-V": 0.84, "PBE0-D3(BJ)": 0.75, "r²SCAN-D4": 0.66, "B2GP-PLYP-D3(BJ)": 0.55}, "agreement": "They agree on its sign, and span 0.29 eV (35% of ωB97M-V's).", "of_which_eV": {"spin–orbit": 0.13}}, "adiabatic_electron_affinity": {"eV": {"ωB97M-V": 1.26, "PBE0-D3(BJ)": 1.11, "r²SCAN-D4": 1.06, "B2GP-PLYP-D3(BJ)": 1.0}, "agreement": "They agree on its sign, and span 0.26 eV (21% of ωB97M-V's).", "of_which_eV": {"zero-point": 0.05, "spin–orbit": 0.02}}, "anion's_vertical_detachment_energy": {"eV": {"ωB97M-V": 1.85, "PBE0-D3(BJ)": 1.73, "r²SCAN-D4": 1.65, "B2GP-PLYP-D3(BJ)": 1.55}, "agreement": "They agree on its sign, and span 0.30 eV (16% of ωB97M-V's).", "of_which_eV": {"spin–orbit": 0.04}}, "the_ion's_relaxation_from_the_neutral's_structure_in_ωB97M-V_eV": -0.48, "the_extra_electron's_orbital_in_the_relaxed_anion_in_ωB97M-V": {"percent_on": {"Ta 5d": 69, "Cl 3p": 17, "Ta 6s": 6, "beyond the free atoms' filled and partly filled shells": 6}, "rms_radius_Å": 1.7, "without_that_electron_it_is_a": "singlet"}}, "breaking": {"a_threshold_is": "The least energy that an electron has to bring, for two parts at rest in their lowest forms. An ion can appear later than that, since no barrier or rate of breaking is calculated, and attachment happens only at the molecule's resonances, which aren't calculated either. A negative threshold means that the step gives out energy. To break a bond into neutrals or an ion pair, an electron usually has to excite the molecule first, which can take several eV more than the energy given. Only the breaks that are listed were calculated, and another, such as one within a ligand or the loss of H2 or HX, may need less.", "breaks": [{"parts": [{"species": "TaCl3", "name": "tantalum trichloride", "spins": {"TaCl3": "singlet", "TaCl3⁺": "doublet", "TaCl3⁻": "quartet"}, "in_ωB97M-V_eV": {"adiabatic ionisation energy": 7.69, "adiabatic electron affinity": 1.27}}, {"species": "NtBu", "name": "tert-butylnitrene", "spins": {"NtBu": "triplet", "NtBu⁺": "doublet", "NtBu⁻": "doublet"}, "in_ωB97M-V_eV": {"adiabatic ionisation energy, to NtBu⁺ (rearranged)": 6.0, "adiabatic electron affinity": 0.28}, "notes": ["NtBu⁺ has 1 stretched or broken C–C bond (2.60 Å) and 1 new C–N contact at a bonding distance (1.42 Å)."]}], "thresholds": [{"bond dissociation energy at 0 K": "Ta(NtBu)Cl3 → TaCl3 + NtBu", "eV": {"ωB97M-V": 6.05, "PBE0-D3(BJ)": 6.17, "r²SCAN-D4": 6.14, "B2GP-PLYP-D3(BJ)": 6.64}, "agreement": "They agree on its sign, and span 0.59 eV (10% of ωB97M-V's).", "of_which_eV": {"zero-point": -0.13, "spin–orbit": -0.12}}, {"dissociative ionisation": "e⁻ + Ta(NtBu)Cl3 → TaCl3⁺ + NtBu + 2 e⁻", "eV": {"ωB97M-V": 13.74, "PBE0-D3(BJ)": 13.69, "r²SCAN-D4": 13.62, "B2GP-PLYP-D3(BJ)": 14.15}, "agreement": "They agree on its sign, and span 0.53 eV (4% of ωB97M-V's).", "of_which_eV": {"zero-point": -0.11, "spin–orbit": 0.04}, "dissociation_energy_of_Ta(NtBu)Cl3⁺_into_these_in_ωB97M-V_eV": 4.64}, {"dissociative ionisation": "e⁻ + Ta(NtBu)Cl3 → TaCl3 + NtBu⁺ (rearranged) + 2 e⁻", "eV": {"ωB97M-V": 12.05, "PBE0-D3(BJ)": 12.1, "r²SCAN-D4": 12.04, "B2GP-PLYP-D3(BJ)": 12.65}, "agreement": "They agree on its sign, and span 0.61 eV (5% of ωB97M-V's).", "of_which_eV": {"zero-point": -0.13, "spin–orbit": -0.12}, "dissociation_energy_of_Ta(NtBu)Cl3⁺_into_these_in_ωB97M-V_eV": 2.95}, {"dissociative attachment": "e⁻ + Ta(NtBu)Cl3 → TaCl3⁻ + NtBu", "eV": {"ωB97M-V": 4.78, "PBE0-D3(BJ)": 4.76, "r²SCAN-D4": 4.85, "B2GP-PLYP-D3(BJ)": 5.41}, "agreement": "They agree on its sign, and span 0.65 eV (14% of ωB97M-V's).", "of_which_eV": {"zero-point": -0.14, "spin–orbit": 0.05}, "dissociation_energy_of_Ta(NtBu)Cl3⁻_into_these_in_ωB97M-V_eV": 6.04}, {"dissociative attachment": "e⁻ + Ta(NtBu)Cl3 → TaCl3 + NtBu⁻", "eV": {"ωB97M-V": 5.77, "PBE0-D3(BJ)": 5.97, "r²SCAN-D4": 5.85, "B2GP-PLYP-D3(BJ)": 6.4}, "agreement": "They agree on its sign, and span 0.63 eV (11% of ωB97M-V's).", "of_which_eV": {"zero-point": -0.21, "spin–orbit": -0.12}, "dissociation_energy_of_Ta(NtBu)Cl3⁻_into_these_in_ωB97M-V_eV": 7.03}, {"ion pair": "e⁻ + Ta(NtBu)Cl3 → TaCl3⁻ + NtBu⁺ (rearranged) + e⁻", "eV": {"ωB97M-V": 10.78, "PBE0-D3(BJ)": 10.68, "r²SCAN-D4": 10.76, "B2GP-PLYP-D3(BJ)": 11.41}, "agreement": "They agree on its sign, and span 0.73 eV (7% of ωB97M-V's).", "of_which_eV": {"zero-point": -0.14, "spin–orbit": 0.05}}]}, {"parts": [{"species": "Ta(NtBu)Cl2", "name": "(tert-butylimido)dichlorotantalum", "spins": {"Ta(NtBu)Cl2": "doublet"}, "notes": ["Its ions weren't calculated here."]}, {"species": "Cl", "name": "chlorine atom", "spins": {"Cl": "doublet", "Cl⁺": "triplet", "Cl⁻": "singlet"}, "in_ωB97M-V_eV": {"adiabatic ionisation energy": 12.99, "adiabatic electron affinity": 3.59}}], "thresholds": [{"bond dissociation energy at 0 K": "Ta(NtBu)Cl3 → Ta(NtBu)Cl2 + Cl", "eV": {"ωB97M-V": 4.89, "PBE0-D3(BJ)": 4.9, "r²SCAN-D4": 4.97, "B2GP-PLYP-D3(BJ)": 5.01}, "agreement": "They agree on its sign, and span 0.12 eV (2% of ωB97M-V's).", "of_which_eV": {"zero-point": -0.05, "spin–orbit": -0.04}}, {"dissociative ionisation": "e⁻ + Ta(NtBu)Cl3 → Ta(NtBu)Cl2 + Cl⁺ + 2 e⁻", "eV": {"ωB97M-V": 17.87, "PBE0-D3(BJ)": 17.88, "r²SCAN-D4": 17.99, "B2GP-PLYP-D3(BJ)": 17.89}, "agreement": "They agree on its sign, and span 0.12 eV (1% of ωB97M-V's).", "of_which_eV": {"zero-point": -0.05, "spin–orbit": -0.01}, "dissociation_energy_of_Ta(NtBu)Cl3⁺_into_these_in_ωB97M-V_eV": 8.77}, {"dissociative attachment": "e⁻ + Ta(NtBu)Cl3 → Ta(NtBu)Cl2 + Cl⁻", "eV": {"ωB97M-V": 1.3, "PBE0-D3(BJ)": 1.38, "r²SCAN-D4": 1.4, "B2GP-PLYP-D3(BJ)": 1.5}, "agreement": "They agree on its sign, and span 0.20 eV (15% of ωB97M-V's).", "of_which_eV": {"zero-point": -0.05, "spin–orbit": 0.0}, "dissociation_energy_of_Ta(NtBu)Cl3⁻_into_these_in_ωB97M-V_eV": 2.56}]}], "notes": ["Some or all of the channels that give an ion of Ta(NtBu)Cl2 are missing here, and they may need much less than those given."]}, "structures": [{"species": "Ta(NtBu)Cl3", "spin": "singlet", "in_ωB97X-D3(BJ)": {"parts": [{"part": "Ta", "count": 1, "Hirshfeld_charge_e": 0.61}, {"part": "NtBu", "count": 1, "distances_Å": {"Ta–N": 1.734}, "Hirshfeld_charge_e": -0.15}, {"part": "Cl", "count": 3, "distances_Å": {"Ta–Cl": 2.296}, "Hirshfeld_charge_e": -0.15}], "angles_degrees": {"Cl–Ta–Cl": [112], "Cl–Ta–N": [107]}, "zero_point_energy_eV": 3.574, "atoms_Å": "Ta 0.000 0.000 0.000; C 0.763 3.854 -0.219; C -0.459 3.067 -0.709; C -1.733 3.542 0.002; C -0.609 3.184 -2.231; N -0.255 1.672 -0.383; H 0.645 4.925 -0.448; H 0.885 3.740 0.869; H 1.678 3.490 -0.710; H -2.602 2.951 -0.329; H -1.925 4.603 -0.224; H -1.632 3.428 1.092; H 0.295 2.811 -2.737; H -1.469 2.594 -2.581; H -0.764 4.235 -2.521; Cl 0.055 -1.140 -1.992; Cl -1.763 -0.666 1.313; Cl 2.001 -0.130 1.119"}}, {"species": "Ta(NtBu)Cl3⁺", "spin": "doublet", "⟨S²⟩_in_ωB97M-V": 0.76, "starts_relaxed": {"by the learned potential": 24, "by DFT": 2}, "in_ωB97X-D3(BJ)": {"parts": [{"part": "Ta", "count": 1, "Hirshfeld_charge_e": 0.75, "Hirshfeld_spin": 0.11}, {"part": "NtBu", "count": 1, "distances_Å": {"Ta–N": 1.846}, "Hirshfeld_charge_e": 0.28, "Hirshfeld_spin": 0.81}, {"part": "Cl", "count": 2, "distances_Å": {"Ta–Cl": 2.233}, "Hirshfeld_charge_e": -0.01, "Hirshfeld_spin": 0.03}, {"part": "Cl", "count": 1, "distances_Å": {"Ta–Cl": 2.226}, "Hirshfeld_charge_e": 0.01, "Hirshfeld_spin": 0.06}], "angles_degrees": {"Cl–Ta–Cl": [109, 112, 114], "Cl–Ta–N": [106, 107, 108]}, "zero_point_energy_eV": 3.534, "atoms_Å": "Ta 0.000 0.000 0.000; C 0.845 3.968 -0.323; C -0.336 3.119 -0.817; C -1.633 3.475 0.025; C -0.633 3.297 -2.314; N -0.160 1.771 -0.496; H 0.629 5.031 -0.499; H 1.021 3.815 0.751; H 1.758 3.704 -0.877; H -2.489 2.867 -0.296; H -1.833 4.536 -0.191; H -1.451 3.348 1.100; H 0.246 3.010 -2.910; H -1.491 2.683 -2.623; H -0.860 4.353 -2.518; Cl 0.345 -1.182 -1.863; Cl -1.889 -0.505 1.064; Cl 1.786 -0.189 1.335"}}, {"species": "Ta(NtBu)Cl3⁻", "spin": "doublet", "⟨S²⟩_in_ωB97M-V": 0.75, "starts_relaxed": {"by the learned potential": 24, "by DFT": 2}, "in_ωB97X-D3(BJ)": {"parts": [{"part": "Ta", "count": 1, "Hirshfeld_charge_e": 0.41, "Hirshfeld_spin": 0.82}, {"part": "NtBu", "count": 1, "distances_Å": {"Ta–N": 1.773}, "Hirshfeld_charge_e": -0.41, "Hirshfeld_spin": -0.01}, {"part": "Cl", "count": 2, "distances_Å": {"Ta–Cl": 2.411}, "Hirshfeld_charge_e": -0.35, "Hirshfeld_spin": 0.08}, {"part": "Cl", "count": 1, "distances_Å": {"Ta–Cl": 2.37}, "Hirshfeld_charge_e": -0.29, "Hirshfeld_spin": 0.02}], "angles_degrees": {"Cl–Ta–Cl": [89, 117], "Cl–Ta–N": [109, 110, 113]}, "zero_point_energy_eV": 3.525, "atoms_Å": "Ta 0.000 0.000 0.000; C 0.620 4.028 -0.313; C -0.508 3.068 -0.729; C -1.820 3.472 -0.036; C -0.690 3.108 -2.256; N -0.164 1.733 -0.337; H 0.389 5.069 -0.601; H 0.766 3.987 0.779; H 1.565 3.728 -0.792; H -2.621 2.769 -0.312; H -2.126 4.495 -0.318; H -1.697 3.426 1.058; H 0.242 2.798 -2.754; H -1.479 2.401 -2.557; H -0.962 4.120 -2.603; Cl -0.484 -1.246 -2.007; Cl -2.032 -0.852 0.982; Cl 2.020 -0.518 1.126"}}], "notes_on_the_results": {"doubts": ["The double hybrid lies 0.63 eV outside the other functionals' range for e⁻ + Ta(NtBu)Cl3 → TaCl3⁻ + NtBu⁺ (rearranged) + e⁻. Either side may be wrong, as where one determinant describes a species badly.", "The methods disagree on the spin of TaCl3: the triplet is lower in PBE0-D3(BJ), by up to 0.03 eV. The relaxed TaCl3 is taken as the singlet in every method.", "In ωB97M-V, TaCl3 is a mixture of spins (⟨S²⟩ is 0.43, against 0.00 for a pure singlet), and no energy is corrected for that.", "The doublet of TaCl3⁻ lies too close to its quartet to be sure of its spin."]}, "run_times": ["ωB97X-D3(BJ) relaxations of a neutral species, with its vibrations, and its single points in four functionals and with spin–orbit coupling, and its ions at that structure, its Hartree–Fock orbitals and its dipole in small fields, in PySCF (18 atoms): 1,620 s on 16 vCPUs (AMD EPYC).", "search over the ions' shapes, conformers and spins, with the learned potential OrbMol-v2, 3 runs (4 to 18 atoms): 21 to 147 s each on 4 vCPUs (AMD EPYC).", "ωB97X-D3(BJ) relaxations of a cation, with its vibrations, and its single points in four functionals and with spin–orbit coupling, in PySCF (18 atoms): 1,315 s on 16 vCPUs (Intel Xeon).", "ωB97X-D3(BJ) relaxations of an anion, with its vibrations, and its single points in four functionals and with spin–orbit coupling, in PySCF (18 atoms): 2,122 s on 16 vCPUs (Intel Xeon).", "ωB97X-D3(BJ) relaxations of a neutral species, with its vibrations, and its single points in four functionals and with spin–orbit coupling, and its ions at that structure, its Hartree–Fock orbitals and its dipole in small fields, in PySCF, 3 runs (1 to 14 atoms): 20 to 1,350 s each on 4 vCPUs (AMD EPYC).", "ωB97X-D3(BJ) relaxations of a cation, with its vibrations, and its single points in four functionals and with spin–orbit coupling, in PySCF, 3 runs (1 to 14 atoms): 14 to 685 s each on 4 vCPUs (AMD EPYC, Intel Xeon).", "ωB97X-D3(BJ) relaxations of an anion, with its vibrations, and its single points in four functionals and with spin–orbit coupling, in PySCF, 3 runs (1 to 14 atoms): 13 to 2,117 s each on 4 vCPUs (AMD EPYC, Intel Xeon).", "search over shapes, conformers and spins, with the learned potential OrbMol-v2 (14 atoms): 24 s on 4 vCPUs (AMD EPYC).", "ωB97X-D3(BJ) relaxations of a neutral species, with its vibrations, and its single points in four functionals and with spin–orbit coupling, in PySCF (17 atoms): 1,104 s on 8 vCPUs (AMD EPYC)."]}